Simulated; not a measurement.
{"formula": "RbUOS2", "space_group": "P2_1/m", "property": "effective masses", "method": {"name": "r²SCAN+rVV10 without spin–orbit coupling or phonons, as the bare bands' conductivity masses, averaged over each edge's carriers at 300 K", "program": "The DFT code and BoltzTraP2 26.3.1"}, "notes": ["A carrier's mass is the harmonic mean over directions.", "The distance to the next band is the least at one k-point, among the states within 0.1 eV of the edge.", "The moments are held in their order, which a real crystal may have lost at 300 K. Another order, even of nearly the same energy, can halve or double a heavy mass.", "Values are capped at 50 mₑ. A heavier mass is only rough, and the interpolation's noise can make it far too light.", "In reality an actinide's 5f bands are much changed by spin–orbit coupling and by correlation, which are left out, so the figures for any edge that is made of them are only a rough guide.", "The remaining notes are on the crystal's structure and ground state.", "A partly filled 5f shell has several states in r²SCAN, and a calculation can end in one that is up to 0.1 eV per atom above the lowest, with another gap and another ranking of the magnetic orders.", "The ground state's moments on uranium are the spins alone, without the orbital moments that spin–orbit coupling brings. The real moments on uranium, and their order, may be quite different, or they may vanish.", "r²SCAN puts the filled 5f levels of uranium too high and the empty ones too low, so the real gap may be much wider than r²SCAN's.", "With spin–orbit coupling a gap in r²SCAN+rVV10 is usually too narrow, so it needn't be nearer the real one than the gap without.", "r²SCAN+rVV10 can choose the wrong magnetic order, or give one to a crystal that really has none."], "caution": "Some of these results are doubtful; see the notes after them.", "structure": {"cell": {"a": 7.606, "b": 4.105, "c": 8.802, "beta": 104.98}, "sites": [["Rb", "2e", 0.1936, 0.25, 0.3166], ["U", "2e", 0.3133, 0.25, 0.8253], ["O", "2e", 0.063, 0.25, 0.7674], ["S", "2e", 0.6565, 0.25, 0.3598], ["S", "2e", 0.678, 0.25, 0.9591]], "relaxed_in": "r²SCAN+rVV10", "starting_structure": "a calculated one from the Alexandria database"}, "values": {"electron_mass_mₑ": 32, "electron_masses_by_direction_mₑ": {"along b": 12, "at 7° from [101]": "over 50", "along [10−1]": "over 50"}, "electron_density_of_states_mass_mₑ": 13, "effective_density_of_conduction_states_at_300_K_per_cm3": 1.2e+21, "distance_to_the_next_conduction_band_of_its_spin_eV": 0.04, "hole_mass_mₑ": "over 50", "hole_masses_by_direction_mₑ": {"at 3° from the normal to the ab plane": "over 50", "along b": "over 50", "at 3° from a": "over 50"}, "hole_density_of_states_mass_mₑ": 28, "effective_density_of_valence_states_at_300_K_per_cm3": 3.8e+21, "distance_to_the_next_valence_band_of_its_spin_eV": 0.04}, "ground_state": {"method": "r²SCAN+rVV10", "program": "dft", "energy_above_hull_meV_per_atom": 56, "magnetic_order": "antiferromagnetic"}, "notes_on_the_results": {"notes": ["Electrons: 11.5 mₑ along b, 210 at 7° from [101] and 300 along [10−1], with a harmonic mean of 31.7. Their density-of-states mass, with all bands and valleys, is 13.3 mₑ. At the edge's own wavevector, the next band of its spin lies 0.16 eV higher. Among the states within 0.1 eV of the edge, that vertical distance falls to about 0.04 eV.", "Holes: 890 mₑ at 3° from the normal to the ab plane, 1800 along b and 2600 at 3° from a, with a harmonic mean of 1400. Their density-of-states mass, with all bands and valleys, is 28.5 mₑ. At the edge's own wavevector, the next band of its spin lies 0.05 eV lower. Among the states within 0.1 eV of the edge, that vertical distance falls to about 0.04 eV.", "HSE06 puts a band edge in another valley, so the masses may differ from these.", "The gap of these bands, 1.02 eV, is well under HSE06's, 3.01, so their edges may be other states than the real ones, or have other shapes.", "The magnetic cell is twice as large as the crystal's primitive cell. That folds the bands, so the next band can be the same one, brought from another wavevector."], "on_the_method": {"known_error": "We have no test on magnets or on bands as narrow as its electrons' and holes', whose masses depend strongly on the functional, and whose real carriers often hop as small polarons."}}, "run_times": {"this_property": ["r²SCAN+rVV10 single point with band energies, 5 runs (20 atoms, 72 k-points, spin-polarised): from 56 s (bands at 1 k-point) to 3.1 min (bands at 320 k-points) on 16 vCPUs (Intel Xeon), summing to 9.3 min.", "BoltzTraP2, band interpolation and Boltzmann transport (20 atoms, 16 bands, 172 irreducible k-points): 4 s on 4 vCPUs (AMD EPYC).", "Together these used 2.5 vCPU-hours."]}}